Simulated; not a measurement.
{"reaction": "[Cu(C₇H₆N₂)(H₂O)₅]²⁺ + e⁻ ⇌ [Cu(C₇H₆N₂)(H₂O)₂]⁺ + 3 H₂O", "what": "Reduction of Cu(II) with 1 × benzimidazole, at a net charge of +2, to Cu(I), with no proton", "ligand": {"name": "benzimidazole", "as_a_neutral_molecule": "C₇H₆N₂", "SMILES_without_its_movable_protons,_and_with_its_donors_numbered": "c12ccccc1[n-:1]c[n:2]2"}, "about": "An equilibrium in water at 25 °C and infinite dilution, of the sort that decides what wet etches, cleans and polishes dissolve and keep in solution. A complex here has one central atom, and is given in its lowest form found, with whatever number of bound waters that has. Ions and ligands are crossed to fill series, so many of these species would really precipitate, polymerise or react further, or form too slowly to be seen, and none of that is considered.", "series": ["Reduction of M(II) with 1 × benzimidazole, at a net charge of +2, to M(I), with no proton", "Reduction of Cu(II) with 1 × L, at a net charge of +2, to Cu(I), with no proton", "Reduction of Cu(II) with n × benzimidazole, at a net charge of +2, to Cu(I), with no proton", "Reduction of Cu(II) with 1 × benzimidazole, at a net charge of q, to Cu(I), with no proton"], "method": {"solvent": "There are two models of the water, both inside a continuum. The fuller one gives each solute 12 explicit outer waters, beyond any that are bound to its centre. The other has no outer waters. The continuum has no hydrogen bonds, and hydrates small or highly charged ions too weakly, so without outer waters a reaction that neutralises charge is often too favourable by many powers of ten.", "structures": "The learned potential OrbMol-v2, with a cheap continuum and corrections from DFT, searched the number of bound waters, the donors, the protons' places, the shape and the conformation. The lowest forms were then relaxed in B3LYP-D4 by PySCF, in C-PCM water with SMD's radii, with def2-SVP on H to F, def2-TZVP on heavier atoms (less the main groups' f functions), and diffuse functions on N, chalcogens and halogens. They were ranked by their free energy in ωB97M-V, the main method, less 8 kJ/mol for each bound water, which is our estimate of its gain from outer waters. The lowest was given outer waters, as were any close second and any likely form with one or two more bound waters, which may last only among outer ones. The lowest of those was then taken, by that method and the potential's vibrations, or by DFT's own where those were in doubt. It's used in every method. The model with no outer waters uses the form from which that cluster was begun, which needn't be its own lowest. Except under its clusters, a species is described below as it is with no outer waters.", "outer_waters": "The learned potential searched about 250 arrangements of the outer waters on that form, and B3LYP-D4 relaxed the whole of the likeliest cluster in which the solute keeps its protons and ligands. Its vibrations are from one-sided differences of DFT's forces, less the potential's estimate of their anharmonic error. A solute X has the chemical potential of X(H₂O)₁₂, less that of (H₂O)₁₂ at a twelfth of the liquid's concentration. One minimum so stands for the liquid's many arrangements. Bound waters may come off as it relaxes, which leaves more than 12 outer ones, and those further ones are subtracted at water's own chemical potential. The solute's conformation isn't searched again among the waters, so it may keep an inner hydrogen bond that they would really open. A free ligand, or an ion with only water's ligands, usually has the mean of two or three independent searches. Any CCSD(T) value with outer waters is ωB97M-V's, plus what CCSD(T) changes in the reaction without them, in which each proton is for this counted as H₃O⁺ less H₂O. There is none if a species has another form among the waters.", "free_energies": "All methods share the terms for nuclear motion: a rigid rotor with B3LYP-D4's unscaled harmonic vibrations, from differences of its forces, with Grimme's free-rotor entropy for modes under about 100 cm⁻¹. Small imaginary wavenumbers, which waters' nearly free turns often give, count as real. The terms include the spin's multiplicity and the symmetry number, which for a complex and its clusters is that of its donors on the nearest ideal polyhedron, halved if it's chiral and its ligand isn't. A linear complex has the whole molecule's, if that is larger. Other forms, conformers and orbital degeneracy aren't counted. Solutes are at 1 mol/L, and water is the pure liquid.", "energies": "Final energies are single points by PySCF, in the def2-TZVPD basis with density fitting, in SMD's continuum of water at 25 °C, with SMD18's radii for Br and I and at least 2 Å for each metal. Elements past Kr have def2's scalar-relativistic core potentials, and there is no other relativity, no spin–orbit coupling and no counterpoise correction. The second continuum is C-PCM, with 1.2 times the van der Waals radii (1.32 Å for H, and at least 2.4 Å for metals) and no surface tensions. The values in a vacuum are on the same structures. There most ions with two or more negative charges don't bind their last electrons, which only the basis holds in. Open shells are unrestricted. Several fillings of the centre's open shell were tried where its levels lie close.", "water": "With outer waters, a water molecule's chemical potential is the step from (H₂O)₁₂ to (H₂O)₁₃, by the means of about 16 searches of each. Without them, it's that of one molecule in the continuum, at 55.34 mol/L.", "protons": "With outer waters, the proton's chemical potential is calculated, as the step from (H₂O)₁₂ to H⁺(H₂O)₁₂. Without them it isn't calculated: its hydration free energy is −1112.5 kJ/mol, which Tissandier and colleagues derived from measurements (as given by Kelly, Cramer and Truhlar, J. Phys. Chem. B 111, 408).", "electrons": "The electron is at the standard hydrogen electrode, with H₂ gas at 1 bar calculated in the same method.", "properties": "Charges, spins and Wiberg's bond orders are of ωB97M-V's orbitals in SMD, in intrinsic atomic orbitals that are built on the free atoms' Hartree–Fock orbitals. The frontier levels are that calculation's too, where the lowest empty one is often a diffuse state, and the dipole is about the centre of mass.", "tests": "Of 464 species that were searched again with twice the starts, 13 came out over 14 kJ/mol lower with outer waters, which is 2.5 powers of ten in a constant, and 13 as much higher. The largest fall was 25 kJ/mol. Of 925 searches of outer waters on ions that had several, 1 ended over 25 kJ/mol above their middle one, or the lower of two. Such a stray is left out, but wouldn't be noticed in a complex with a ligand, which nearly always has only one. In 189 reactions with no outer waters, ωB97M-V/def2-QZVPPD was 2.9 kJ/mol from the main method on average (4.2% of their free energies' mean size). In 189 reactions with no outer waters, ωB97M-V by Psi4 was 0.9 kJ/mol from the main method on average (1.3% of their free energies' mean size).", "runs": "The runs below include those on rival forms, whose warnings needn't apply to the forms that are used."}, "results": [{"model": "with 12 outer waters", "equation": "[Cu(C₇H₆N₂)(H₂O)₅]²⁺ + e⁻ ⇌ [Cu(C₇H₆N₂)(H₂O)₂]⁺ + 3 H₂O", "known_error": "Against 76 potentials that were measured, or follow from measured constants, ωB97M-V's values with 12 outer waters were 0.20 V off on average (34% of their mean size), with a mean error of +0.12. The other methods' average misses were: PBE0-D3(BJ) 0.19, r²SCAN-D4 0.31, CCSD(T) 0.08 (on 12). Between like-charged cases that differ only in the ion or the ligand, the 104 changes were off by 35% of their measured mean size, and 96% of the 83 of 0.2 V or more had the right sign. Within one oxidation state, the 46 changes were off by 14% of their measured mean size, and 100% of the 35 of 0.2 V or more had the right sign. The check of ωB97M-V, whose marks were 0.3 V, 50% and 85%, was passed. For the 13 with this case's charges, the mean error was +0.08, with a standard deviation of 0.17. For the 12 with this ion, the mean error was −0.09, with a standard deviation of 0.09. Too few have this ligand to give an error for those.", "scatter": "Independent searches of one solute's outer waters scatter by about 6 kJ/mol, which here is a standard deviation of about 0.08 in the value.", "standard potential against the hydrogen electrode, in V": {"ωB97M-V": 0.16, "PBE0-D3(BJ)": 0.39, "r²SCAN-D4": 0.11}, "agreement": "The 3 methods agree in sign, and span 0.28, or 175% of ωB97M-V's value. They share the structures and the model of the water, whose errors aren't in that spread."}, {"model": "with no outer waters", "equation": "[Cu(C₇H₆N₂)(H₂O)₅]²⁺ + e⁻ ⇌ [Cu(C₇H₆N₂)(H₂O)₂]⁺ + 3 H₂O", "known_error": "Against 76 potentials that were measured, or follow from measured constants, ωB97M-V's values with no outer waters were 0.47 V off on average (83% of their mean size), with a mean error of +0.43. The other methods' average misses were: PBE0-D3(BJ) 0.36, r²SCAN-D4 0.27, LC-ωPBE-D3(BJ) 0.44, CCSD(T) 0.29 (on 12). Between like-charged cases that differ only in the ion or the ligand, the 104 changes were off by 29% of their measured mean size, and 99% of the 83 of 0.2 V or more had the right sign. Within one oxidation state, the 46 changes were off by 18% of their measured mean size, and 100% of the 35 of 0.2 V or more had the right sign. The check of ωB97M-V, whose marks were 0.3 V, 50% and 85%, was missed. For the 13 with this case's charges, the mean error was +0.54, with a standard deviation of 0.17. For the 12 with this ion, the mean error was +0.38, with a standard deviation of 0.18. Too few have this ligand to give an error for those.", "standard potential against the hydrogen electrode, in V": {"ωB97M-V": 0.86, "PBE0-D3(BJ)": 0.71, "r²SCAN-D4": 0.51, "LC-ωPBE-D3(BJ)": 0.95}, "agreement": "The 4 methods agree in sign, and span 0.44, or 51% of ωB97M-V's value. They share the structures and the model of the water, whose errors aren't in that spread.", "in_another_continuum": {"ωB97M-V in C-PCM": 1.02}}], "free_energy's_parts_kJ_per_mol, with H₂ as the reductant": {"ωB97M-V energy in a vacuum": 693.7, "ωB97M-V SMD solvation": 454.2, "the protons' cited hydration": -1112.5, "B3LYP-D4 nuclear motion, with spin and symmetry": -118.1, "total with no outer waters": -82.7, "ωB97M-V change to the model with outer waters": 67.2, "total with 12 outer waters": -15.4}, "species": [{"species": "[Cu(C₇H₆N₂)(H₂O)₅]²⁺", "spin": "doublet", "spins_tried": ["doublet"], "ωB97M-V_⟨S²⟩": 0.751, "coordination_number": 6, "shape": "octahedral", "opposite_each_other": ["H₂O and H₂O", "H₂O and H₂O", "H₂O and ring N of C₇H₆N₂"], "bonds_to_the_centre": [{"donor": "ring N of C₇H₆N₂", "B3LYP-D4_lengths_Å": [1.958], "ωB97M-V_bond_orders": [0.29]}, {"donor": "H₂O", "B3LYP-D4_lengths_Å": [2.019, 2.107, 2.118, 2.296, 2.318], "ωB97M-V_bond_orders": [0.17, 0.14, 0.14, 0.08, 0.07]}], "ωB97M-V_charges_e": {"Cu": 1.44, "C₇H₆N₂": 0.19, "H₂O, on average": 0.07}, "ωB97M-V_spin_on_the_centre": 0.79, "the_ligands'_movable_protons_are_on": {"ring N": 1}, "most_positive_proton": {"on": "O", "ωB97M-V_charge_e": 0.44, "B3LYP-D4_bond_length_Å": 0.972}, "ωB97M-V_levels_eV": {"highest filled": -9.099, "lowest empty": -0.935}, "ωB97M-V_dipole_D": 8.38, "ωB97M-V_SMD_solvation_energy_kJ_per_mol": -809.5, "B3LYP-D4_zero_point_energy_kJ_per_mol": 639.7, "symmetry_number": 4, "searched": {"relaxations by the learned potential": 176, "constitutions ranked by DFT": 9, "forms that DFT began to relax": 9}, "other_forms": [{"form": "[Cu(C₇H₆N₂)(H₂O)₄]²⁺", "spin": "doublet", "shape": "square pyramidal", "donors": {"ring N of C₇H₆N₂": 1, "H₂O": 4}, "the_ligands'_movable_protons_are_on": {"ring N": 1}, "free_energy_above_it_with_no_outer_waters_kJ_per_mol": {"ωB97M-V": 3.1, "PBE0-D3(BJ)": -0.3, "r²SCAN-D4": 3.4, "LC-ωPBE-D3(BJ)": -3.4}}], "B3LYP-D4_harmonic_wavenumbers_cm⁻¹": "32 51 56 67 78 85 99 108 111 126 131 147 152 155 171 180 188 198 216 222 230 279 296 323 349 379 401 432 446 454 457 470 479 513 559 587 598 618 645 655 659 663 771 795 798 889 897 906 981 1000 1023 1031 1123 1145 1154 1217 1271 1303 1339 1407 1444 1490 1528 1552 1566 1576 1589 1591 1595 1644 1680 3189 3200 3212 3223 3282 3593 3734 3743 3749 3760 3766 3809 3818 3825 3836 3843", "B3LYP-D4_atoms_Å": "Cu 0.000 0.000 0.000; C -2.419 3.159 -1.335; C -3.546 3.647 -2.002; C -4.395 2.700 -2.570; C -4.125 1.316 -2.476; C -3.001 0.834 -1.810; C -2.139 1.777 -1.233; N -0.953 1.632 -0.514; C -0.543 2.854 -0.203; N -1.385 3.795 -0.670; H -3.745 4.718 -2.071; H -5.289 3.034 -3.101; H -4.817 0.608 -2.937; H -2.797 -0.235 -1.741; H 0.358 3.090 0.360; O 1.005 -1.679 0.499; O 0.128 -0.697 -1.985; O 0.130 0.676 2.003; O -1.843 -1.235 0.589; O 2.123 0.883 -0.293; H 2.253 1.223 -1.192; H 1.936 -1.495 0.712; H 0.358 -0.037 2.622; H 0.152 -1.667 -2.032; H -2.103 -1.851 -0.114; H 2.285 1.646 0.284; H -1.267 4.799 -0.547; H -2.624 -0.675 0.720; H -0.705 1.044 2.336; H -0.574 -0.426 -2.598; H 0.641 -2.138 1.275", "forms_compared_with_outer_waters": {"about": "Each is from its own search, and as DFT left it. Their free energies are by ωB97M-V and the learned potential's vibrations, and are unsure by about 10 kJ/mol. ", "forms": [{"form": "[Cu(C₇H₆N₂)(H₂O)₅]²⁺", "spin": "doublet", "shape": "octahedral", "donors": {"ring N of C₇H₆N₂": 1, "H₂O": 5}, "the_ligands'_movable_protons_are_on": {"ring N": 1}, "free_energy_kJ_per_mol": 0}, {"form": "[Cu(C₇H₆N₂)(H₂O)₄]²⁺", "spin": "doublet", "shape": "square pyramidal", "donors": {"ring N of C₇H₆N₂": 1, "H₂O": 4}, "the_ligands'_movable_protons_are_on": {"ring N": 1}, "free_energy_kJ_per_mol": 5}]}, "its_clusters_with_outer_waters": [{"hydrogen_bonds_given_to_the_outer_waters": 10, "hydrogen_bonds_taken_from_them": 3, "ωB97M-V_charge_on_them_e": 0.48, "B3LYP-D4_bonds_to_the_centre_Å": {"ring N of C₇H₆N₂": [1.997], "H₂O": [1.993, 2.046, 2.072, 2.398, 2.443]}, "ωB97M-V_chemical_potential_less_that_with_no_outer_waters_kJ_per_mol": -25.6}], "the_first_cluster's_B3LYP-D4_atoms_Å": "Cu 0.000 0.000 0.000; C -2.343 2.793 -2.175; C -3.443 3.139 -2.966; C -4.348 2.121 -3.256; C -4.157 0.809 -2.770; C -3.059 0.470 -1.984; C -2.137 1.483 -1.686; N -0.963 1.480 -0.935; C -0.492 2.717 -0.971; N -1.278 3.535 -1.698; H -3.580 4.158 -3.332; H -5.225 2.343 -3.870; H -4.892 0.039 -3.018; H -2.928 -0.544 -1.616; H 0.417 3.058 -0.484; O 1.163 -1.294 0.972; O -0.163 -1.187 -1.659; O -0.077 1.130 1.734; O -1.976 -1.078 0.949; O 2.117 0.752 -0.838; H 1.911 1.039 -1.746; H 2.028 -1.478 0.536; H 0.059 0.564 2.547; H 0.566 -1.869 -1.727; H -2.351 -1.641 0.240; H 2.268 1.559 -0.301; H -1.104 4.526 -1.859; H -2.548 -0.294 1.065; H -1.012 1.440 1.791; H -0.999 -1.714 -1.619; H 0.801 -2.196 1.189; O -1.440 -2.466 3.179; H -1.771 -1.966 2.386; H -2.225 -2.729 3.683; O -2.814 1.516 1.663; H -3.161 2.139 1.006; H -3.323 1.691 2.470; O 3.469 -2.356 -0.017; H 3.497 -3.074 0.667; H 4.365 -1.994 -0.085; O 0.394 -3.779 1.614; H 0.036 -4.173 0.786; H -0.359 -3.564 2.208; O -0.238 -4.622 -0.932; H -0.216 -5.552 -1.205; H 0.493 -4.172 -1.419; O 0.156 -0.350 3.961; H 1.057 -0.680 4.092; H -0.390 -1.155 3.787; O 1.729 -3.020 -2.020; H 2.033 -2.687 -2.900; H 2.453 -2.818 -1.381; O -2.281 -2.845 -1.185; H -2.958 -3.075 -1.838; H -1.674 -3.623 -1.122; O 2.443 -1.758 -4.354; H 2.075 -2.119 -5.174; H 1.942 -0.924 -4.190; O 2.152 2.727 1.145; H 1.375 2.248 1.507; H 2.854 2.611 1.802; O 3.089 -4.323 1.817; H 3.429 -4.160 2.710; H 2.115 -4.180 1.880; O 1.029 0.485 -3.512; H 0.396 -0.026 -2.961; H 0.485 1.030 -4.099"}, {"species": "[Cu(C₇H₆N₂)(H₂O)₂]⁺", "spin": "singlet", "coordination_number": 3, "shape": "distorted T-shaped", "opposite_each_other": ["H₂O and ring N of C₇H₆N₂"], "bonds_to_the_centre": [{"donor": "ring N of C₇H₆N₂", "B3LYP-D4_lengths_Å": [1.906], "ωB97M-V_bond_orders": [0.28]}, {"donor": "H₂O", "B3LYP-D4_lengths_Å": [1.979, 2.304], "ωB97M-V_bond_orders": [0.17, 0.06]}], "ωB97M-V_charges_e": {"Cu": 0.72, "C₇H₆N₂": 0.15, "H₂O, on average": 0.07}, "the_ligands'_movable_protons_are_on": {"ring N": 1}, "most_positive_proton": {"on": "O", "ωB97M-V_charge_e": 0.441, "B3LYP-D4_bond_length_Å": 0.971}, "ωB97M-V_levels_eV": {"highest filled": -8.858, "lowest empty": 0.561}, "ωB97M-V_dipole_D": 8.75, "ωB97M-V_SMD_solvation_energy_kJ_per_mol": -262.8, "B3LYP-D4_zero_point_energy_kJ_per_mol": 441.0, "symmetry_number": 1, "searched": {"relaxations by the learned potential": 176, "constitutions ranked by DFT": 10, "forms that DFT began to relax": 9}, "other_forms": [{"form": "[Cu(C₇H₆N₂)(H₂O)]⁺", "spin": "singlet", "shape": "linear", "donors": {"ring N of C₇H₆N₂": 1, "H₂O": 1}, "the_ligands'_movable_protons_are_on": {"ring N": 1}, "free_energy_above_it_with_no_outer_waters_kJ_per_mol": {"ωB97M-V": -2.5, "PBE0-D3(BJ)": -3.6, "r²SCAN-D4": 1.7, "LC-ωPBE-D3(BJ)": -4.7}}, {"form": "[Cu(C₇H₆N₂)(H₂O)₃]⁺", "spin": "singlet", "shape": "tetrahedral", "donors": {"ring N of C₇H₆N₂": 1, "H₂O": 3}, "the_ligands'_movable_protons_are_on": {"ring N": 1}, "free_energy_above_it_with_no_outer_waters_kJ_per_mol": {"ωB97M-V": 14.6, "PBE0-D3(BJ)": 15.7, "r²SCAN-D4": 11.8, "LC-ωPBE-D3(BJ)": 17.4}}], "B3LYP-D4_harmonic_wavenumbers_cm⁻¹": "17 39 53 70 87 95 122 128 177 226 240 268 283 358 373 399 439 446 556 580 583 592 648 654 768 794 797 887 897 902 977 998 1019 1025 1117 1140 1147 1214 1266 1301 1335 1408 1438 1488 1528 1542 1575 1579 1646 1680 3186 3195 3204 3211 3274 3597 3751 3759 3822 3838", "B3LYP-D4_atoms_Å": "Cu 0.000 0.000 0.000; C 0.660 0.031 -4.090; C 0.235 0.339 -5.387; C -1.016 0.941 -5.507; C -1.814 1.226 -4.376; C -1.386 0.917 -3.087; C -0.130 0.311 -2.953; N 0.562 -0.111 -1.818; C 1.709 -0.618 -2.252; N 1.813 -0.555 -3.597; H 0.855 0.117 -6.257; H -1.390 1.200 -6.501; H -2.788 1.699 -4.518; H -1.997 1.134 -2.208; H 2.488 -1.041 -1.621; O 1.766 -0.748 1.277; O -1.045 0.399 1.633; H 2.608 -0.886 -4.140; H 2.355 -1.343 0.786; H 1.502 -1.255 2.062; H -2.011 0.426 1.538; H -0.871 -0.182 2.392", "forms_compared_with_outer_waters": {"about": "Each is from its own search, and as DFT left it. Their free energies are by ωB97M-V and the learned potential's vibrations, and are unsure by about 10 kJ/mol. ", "forms": [{"form": "[Cu(C₇H₆N₂)(H₂O)₂]⁺", "spin": "singlet", "shape": "T-shaped", "donors": {"ring N of C₇H₆N₂": 1, "H₂O": 2}, "the_ligands'_movable_protons_are_on": {"ring N": 1}, "free_energy_kJ_per_mol": 0}, {"form": "[Cu(C₇H₆N₂)(H₂O)₃]⁺", "spin": "singlet", "shape": "seesaw", "donors": {"ring N of C₇H₆N₂": 1, "H₂O": 3}, "the_ligands'_movable_protons_are_on": {"ring N": 1}, "free_energy_kJ_per_mol": 4}]}, "its_clusters_with_outer_waters": [{"hydrogen_bonds_given_to_the_outer_waters": 5, "hydrogen_bonds_taken_from_them": 2, "ωB97M-V_charge_on_them_e": 0.26, "B3LYP-D4_bonds_to_the_centre_Å": {"ring N of C₇H₆N₂": [1.907], "H₂O": [1.955, 2.318]}, "ωB97M-V_chemical_potential_less_that_with_no_outer_waters_kJ_per_mol": 7.5}], "the_first_cluster's_B3LYP-D4_atoms_Å": "Cu 0.000 0.000 0.000; C 0.411 -0.139 -4.117; C -0.165 -0.137 -5.392; C -1.555 -0.064 -5.452; C -2.345 0.006 -4.280; C -1.768 0.003 -3.013; C -0.370 -0.071 -2.941; N 0.485 -0.092 -1.842; C 1.717 -0.168 -2.337; N 1.724 -0.199 -3.686; H 0.448 -0.190 -6.294; H -2.049 -0.059 -6.426; H -3.432 0.062 -4.375; H -2.371 0.056 -2.104; H 2.628 -0.200 -1.742; O 1.993 -0.293 1.147; O -1.069 0.260 1.615; H 2.571 -0.256 -4.280; H 2.854 -0.359 0.669; H 1.982 -0.996 1.841; H -1.434 1.186 1.667; H -0.608 0.089 2.484; O -4.762 1.694 1.608; H -4.476 0.807 1.934; H -5.358 2.036 2.292; O 4.227 2.623 0.316; H 4.949 3.003 0.839; H 3.446 2.620 0.918; O -3.570 -0.623 2.485; H -2.694 -0.509 2.053; H -3.860 -1.524 2.276; O 1.043 2.226 4.463; H 1.737 2.456 5.099; H 1.440 2.339 3.563; O -0.042 -0.257 4.040; H 0.413 0.579 4.302; H -0.910 -0.236 4.511; O -1.730 2.802 4.526; H -0.759 2.674 4.573; H -1.916 2.858 3.563; O -2.241 2.669 1.786; H -3.199 2.437 1.667; H -2.043 3.366 1.142; O 1.939 2.304 1.881; H 1.916 1.333 1.660; H 1.201 2.689 1.383; O 1.750 -2.109 3.188; H 1.043 -1.556 3.601; H 1.307 -2.926 2.914; O 4.381 -0.078 -0.200; H 4.436 0.895 -0.027; H 5.138 -0.462 0.267; O -2.578 0.187 5.031; H -2.379 1.143 4.883; H -3.034 -0.106 4.214; O 4.008 -0.368 -5.360; H 4.622 0.377 -5.264; H 4.550 -1.153 -5.183"}], "run_times": ["a search by a learned potential (OrbMol-v2, with a cheap continuum), with single points and forces by B3LYP-D4 in C-PCM water in PySCF, 2 runs (25 to 31 atoms): 996 to 1,303 s each on 8 vCPUs (AMD EPYC).", "relaxation of the likeliest forms by B3LYP-D4 in C-PCM water, in PySCF (31 atoms): 1,611 s on 16 vCPUs (AMD EPYC).", "a search by a learned potential (OrbMol-v2, with a cheap continuum), with single points by B3LYP-D4 in C-PCM water in PySCF (3 atoms): 18 s on 8 vCPUs (AMD EPYC).", "relaxation of the likeliest forms by B3LYP-D4 in C-PCM water, in PySCF (3 atoms): 17 s on 4 vCPUs (AMD EPYC).", "vibrations by B3LYP-D4 in C-PCM water, in PySCF, 2 runs (2 to 3 atoms): 5 to 7 s each on 4 vCPUs (AMD EPYC).", "def2-TZVPD single points in PySCF, in four functionals in SMD water, and in ωB97M-V also in C-PCM and a vacuum, 7 runs (2 to 25 atoms): 5 to 1,838 s each on 4 vCPUs (AMD EPYC).", "def2-TZVPD single points in PySCF, in four functionals in SMD water, and in ωB97M-V also in C-PCM and a vacuum, 3 runs (28 to 31 atoms): 1,226 to 1,539 s each on 8 vCPUs (AMD EPYC, Intel Xeon).", "vibrations by B3LYP-D4 in C-PCM water, in PySCF (31 atoms): 1,357 s on 32 vCPUs (AMD EPYC).", "vibrations by B3LYP-D4 in C-PCM water, in PySCF, 4 runs (19 to 28 atoms): 370 to 1,533 s each on 16 vCPUs (AMD EPYC, Intel Xeon).", "a search of outer waters by a learned potential (OrbMol-v2, with a cheap continuum), 4 runs (58 to 67 atoms): 1,258 to 1,980 s each on 32 vCPUs (AMD EPYC, Intel Xeon).", "relaxation with outer waters by B3LYP-D4 in C-PCM water, in PySCF, 2 runs (64 to 67 atoms): 1,471 to 1,799 s each on 32 vCPUs (AMD EPYC, Intel Xeon).", "def2-TZVPD single points in PySCF, in three functionals in SMD water, 4 runs (58 to 67 atoms): 1,382 to 2,058 s each on 32 vCPUs (AMD EPYC, Intel Xeon).", "vibrations with outer waters by B3LYP-D4 in C-PCM water, in PySCF, 9 runs (58 to 67 atoms): 2,003 to 6,320 s each on 32 vCPUs (AMD EPYC, Intel Xeon).", "relaxation of the likeliest forms by B3LYP-D4 in C-PCM water, in PySCF, 2 runs (25 atoms): 208 to 1,137 s each on 8 vCPUs (AMD EPYC, Intel Xeon).", "relaxation with outer waters by B3LYP-D4 in C-PCM water, in PySCF, 2 runs (58 to 61 atoms): 868 to 1,196 s each on 16 vCPUs (AMD EPYC, Intel Xeon).", "relaxation by B3LYP-D4 in C-PCM water, in PySCF (2 atoms): 17 s on 4 vCPUs (AMD EPYC)."]}